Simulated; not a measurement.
{"formula": "InTiVF6", "space_group": "C2/c", "property": "altermagnetism and spin splitting", "method": {"name": "r²SCAN+U (U = 1.4 eV on Ti and 1 eV on V)", "program": "dft", "known_error": "Its classing of a given order agreed with a second analysis for all 137 antiferromagnets in our tests, so it is as sure as the calculated order and structure."}, "notes": ["These values belong to the calculated collinear order, which may well not be the real one, and another order would have others.", "The remaining notes are on the crystal's structure and ground state.", "The crystal's structure is within 0.1 Å of space group P-31c.", "In our tests on five chlorides and bromides, the gap in r²SCAN with a U was up to 1.5 eV too narrow. We have tested no fluoride, whose gap may be several eV too narrow.", "r²SCAN+U can choose the wrong magnetic order, or give one to a crystal that really has none.", "With a U, an order of the d orbitals can distort a crystal far more than it really does."], "structure": {"cell": {"a": 5.479, "b": 9.568, "c": 11.656, "beta": 90.37}, "sites": [["In", "4a", 0, 0, 0], ["Ti", "4e", 0, 0.3359, 0.25], ["V", "4e", 0, 0.6692, 0.25], ["F", "8f", 0.1275, 0.4949, 0.1596], ["F", "8f", 0.1704, 0.191, 0.1597], ["F", "8f", 0.1913, 0.1818, 0.6567]], "relaxed_in": "r²SCAN+U (U = 1.4 eV on Ti and 1 eV on V)", "starting_structure": "a calculated one from the Alexandria database"}, "values": {"is_altermagnet": false, "largest_spin_moment_within_a_sphere_μB": 2.28}, "ground_state": {"method": "r²SCAN+U", "program": "dft", "energy_above_hull_meV_per_atom": 75, "magnetic_order": "antiferromagnetic"}, "notes_on_the_results": {"notes": ["In the calculated order, spins are parallel out to 3.17 Å, and opposed in all of the Ti–V pairs at 3.19 Å. The real crystal's pattern can be another.", "It isn't an altermagnet, since a translation takes one spin's atoms to the other's, which makes the two spins' bands the same at every k-point. None of the orders that were searched is one.", "The remaining notes are on the crystal's structure and ground state.", "The crystal's relaxation began in space group P-31c with 18 atoms in the primitive cell, and didn't keep that symmetry."]}}